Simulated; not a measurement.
{"formula": "BiScO4", "space_group": "P2/c", "property": "Seebeck coefficient against doping and temperature", "of": {"carriers": "holes"}, "method": {"name": "Boltzmann equation at a constant relaxation time, on HSE06's bands with spin–orbit coupling, as our own script fitted them to its levels and r²SCAN's", "program": "The DFT code and BoltzTraP2 26.3.1", "known_error": "In our only tests with gaps over 1 eV in r²SCAN, on three oxides and TiCoSb, whose gaps reach 2.2 eV, it fell short of all 14 measured coefficients, typically by a third."}, "notes": ["BoltzTraP2 interpolated the bands from 319 k-points that symmetry leaves distinct, and misses further points near the edges by about 2 meV.", "Each mass is that of one parabolic band with as many holes and the same conductivity or Seebeck coefficient.", "The values without an axis are for grains of all orientations side by side. In so low a symmetry the axes are the conductivity's principal ones, which are found anew at each doping and temperature.", "While one sign of carrier conducts, the coefficient depends on how the relaxation time changes with energy, and not on its length. The second set of values has scattering in proportion to the density of states, which in doped crystals missed measurements by more, nearly always falling short, and sometimes had the wrong sign.", "Doping only moves the Fermi level in the static crystal's bands, which is crude at 10²¹ per cm³. Phonon drag and polarons are left out, and whether the crystal can be so doped or so heated isn't calculated.", "The remaining notes are on the crystal's structure and ground state.", "The gap in r²SCAN is typically 20 to 30% too narrow, by our tests."], "caution": "Some of these results are doubtful; see the notes after them.", "values": {"net_doping_per_cm3": [1e+18, 1e+19, 1e+20, 1e+21], "seebeck_coefficient_microvolt_per_K": {"300 K": [733, 535, 338, 154], "600 K": [818, 619, 421, 228], "900 K": [865, 666, 468, 272]}, "seebeck_coefficient_with_scattering_by_density_of_states_microvolt_per_K": {"300 K": [670, 472, 278, 106], "600 K": [762, 564, 366, 175], "900 K": [816, 617, 419, 225]}, "seebeck_coefficient_by_axis_microvolt_per_K": {"best conducting": {"300 K": [734, 536, 339, 152], "600 K": [810, 611, 413, 218], "900 K": [849, 651, 452, 255]}, "second": {"300 K": [739, 541, 346, 170], "600 K": [840, 642, 444, 252], "900 K": [892, 693, 495, 300]}, "third": {"300 K": [725, 527, 330, 145], "600 K": [811, 613, 415, 223], "900 K": [867, 669, 471, 276]}}, "conductivity_over_relaxation_time_1e18_per_ohm_m_s": {"300 K": [0.0096, 0.096, 0.95, 8.6], "600 K": [0.007, 0.07, 0.7, 6.5], "900 K": [0.0053, 0.053, 0.53, 5.1]}, "conductivity_over_relaxation_time_by_axis_1e18_per_ohm_m_s": {"best conducting": {"300 K": [0.016, 0.16, 1.6, 15], "600 K": [0.012, 0.12, 1.1, 11], "900 K": [0.0083, 0.083, 0.83, 7.8]}, "second": {"300 K": [0.0064, 0.064, 0.63, 5.8], "600 K": [0.0053, 0.053, 0.53, 5.1], "900 K": [0.0045, 0.045, 0.45, 4.4]}, "third": {"300 K": [0.0062, 0.062, 0.61, 5.3], "600 K": [0.0042, 0.042, 0.42, 3.9], "900 K": [0.0032, 0.032, 0.32, 3.0]}}, "fermi_level_below_the_valence_band_top_eV": {"300 K": [-0.16, -0.1, -0.04, 0.04], "600 K": [-0.38, -0.26, -0.14, -0.01], "900 K": [-0.62, -0.44, -0.26, -0.08]}, "conductivity_mass_in_electron_masses": {"300 K": [2.9, 2.9, 3.0, 3.3], "600 K": [4.0, 4.0, 4.0, 4.3], "900 K": [5.3, 5.3, 5.3, 5.5]}, "seebeck_mass_in_electron_masses": {"300 K": [6.4, 6.4, 6.4, 6.4], "600 K": [6.2, 6.2, 6.2, 6.1], "900 K": [5.9, 5.9, 5.9, 5.8]}, "highest_power_factor_over_relaxation_time_1e10_W_per_m_K2_s": {"300 K": 21, "600 K": 34, "900 K": 38}, "doping_at_that_power_factor_per_cm3": {"300 K": 9e+20, "600 K": 1e+21, "900 K": 1e+21}, "seebeck_coefficient_at_that_power_factor_microvolt_per_K": {"300 K": 160, "600 K": 228, "900 K": 272}, "gap_of_these_bands_eV": 2.63}, "structure": {"cell": {"a": 4.903, "b": 5.804, "c": 5.324, "beta": 91.31}, "sites": [["Bi", "2e", 0, 0.1751, 0.25], ["Sc", "2f", 0.5, 0.6643, 0.25], ["O", "4g", 0.2291, 0.1057, 0.9253], ["O", "4g", 0.2723, 0.3964, 0.4205]], "relaxed_in": "r²SCAN", "starting_structure": "a calculated one from the Open Quantum Materials Database"}, "ground_state": {"method": "r²SCAN", "program": "dft", "energy_above_hull_meV_per_atom": 23, "magnetic_order": "none"}, "notes_on_the_results": {"notes": ["The bands are r²SCAN's, corrected by a fit to HSE06's own levels at 56 k-points. Near the edges the fit misses a point that is left out of it by about 10 meV, on average.", "The bands have a gap of 2.63 eV, against a gap of 1.60 eV in r²SCAN with spin–orbit coupling.", "Within 0.3 eV of their top, the valence bands have maxima at the zone-boundary point k = (0, 0.5, 0) (one valley), at a point near k = (0.39, 0, −0.14) (2 valleys), at a point near k = (0.26, 0, 0.04) (2 valleys, 0.10 eV lower), at a point near k = (0.4, 0, 0.11) (2 valleys, 0.17 eV lower) and further off at other points. Here k is in the reciprocal axes of the conventional cell. Valleys with a barrier of under 15 meV between them count as one.", "The highest power factor is sought among the dopings of 10¹⁷ to 10²¹ per cm³ that give the coefficient the carriers' own sign, and leave the Fermi level within 0.5 eV of the gap. At 600 and 900 K it is still rising at one of those limits."]}, "run_times": {"this_property": ["r²SCAN+SOC single point with band energies, 6 runs (12 atoms, 60 k-points): from 9 s (bands at 14 k-points) to 24 s (bands at 86 k-points) on 16 vCPUs (AMD EPYC), summing to 95 s.", "Gaussian-process model of a hybrid's correction to the bands, 4 runs: 2 to 3 s each on 4 vCPUs (AMD EPYC), summing to 9 s.", "HSE06+SOC single point with band energies, 3 runs (12 atoms, 36 k-points, light settings): from 62 s (bands at 12 k-points) to 87 s (bands at 18 k-points) on 16 vCPUs (AMD EPYC), summing to 3.8 min.", "BoltzTraP2, band interpolation and Boltzmann transport (12 atoms, 12 bands, 319 irreducible k-points): 6 s on 4 vCPUs (AMD EPYC).", "BoltzTraP2, band interpolation and search for valleys (12 atoms, 12 bands, 319 irreducible k-points): 3 s on 4 vCPUs (AMD EPYC).", "Together these used 88 vCPU-minutes."]}}